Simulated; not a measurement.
{"material": "amorphous Si₀.₈Hf₀.₂O₁.₇₁N₀.₁₉ on 4H-SiC", "family": "amorphous insulators on GaN and silicon carbide", "design": {"channel": "4H-SiC", "host": "Si", "guest": "Hf", "share": 0.2, "nitrogen": 0.1}, "what": "one periodic stack of amorphous Si₀.₈Hf₀.₂O₁.₇₁N₀.₁₉ and 4H-SiC(0001), with two interfaces", "formula": "Hf7C120H24N8O70Si148", "method": "Quenched from the melt with the learned potential PET-MAD, and partly relaxed in r²SCAN with the channel's inner planes held. The barriers use this stack's line-up, HSE06 edges for the channel, and dielectric-dependent PBE0 edges for the vibrating glass. The channel is two mirrored halves, whose backs are capped with hydrogen and face each other across a gap.", "check_against_measurements": {"summary": "Barriers for holes were compared with 18 photoemission values from three groups, mostly of simple oxides on GaN. A change of insulator within one group's values was 0.63 eV off, against 1.03 eV for predicting no change, but among the metal oxides alone it was hardly better than predicting no change. Barriers for electrons failed the same check (1.6 eV off, no better than no change), and oxynitrides, the interface's own dipole and the other properties are unchecked.", "properties": {"barrier for holes": {"bar": "missed, with an error in a change of 0.63 eV, where 0.5 was allowed and predicting no change gives 1.03", "least_change_taken_as_resolved": "0.65 eV"}}, "failed": {"barrier for electrons": "an error in a change of 1.63 eV, against a bar of 0.50 and 1.60 for predicting no change"}}, "known_limit": "Against 12 measured cases on GaN and SiC, ten of this method's conduction edges were within about 0.8 eV, as often high as low. MgO's was about 3 eV too low, and that of an oxide of Al and Ti 1.5 eV too high. So a change in the barrier for electrons between insulators was no better than predicting none.", "caveats": ["By our own rule, a cell is partly crystallised if its cations' strongest Bragg peak is over half a perfect crystal's. Glassy ones have 0.15 to 0.4 of it, and some lie between.", "The hybrid's gaps of these glasses can miss those of real films by about 2 eV either way. Silica's is 9.9 eV against a measured 8.9 (Afanas'ev and Stesmans, 2000), and MgO's barriers on GaN are 2.3 eV for holes and 0.1 for electrons, against a measured 1.2 and 2.8 (Supardan and colleagues, 2019)."], "against_photoemission": "This very pair wasn't compared. In the check's SiO₂ on 4H-SiC, the insulator's conduction edge over the channel's valence edge is 0.13 eV above one group's measured value, and the barrier for holes is 0.88 eV above one group's measured value. Nitrogen moves the valence edge, and this design may miss by another amount.", "quench_ps": 13.8, "partly_crystallised": false, "strongest_bragg_peak_of_the_cations": 0.23, "barriers_ev": {"electrons": 2.005, "holes": 2.418}, "r2scan_gap_at_one_k_point_ev": 3.036, "largest_force_left_ev_angstrom": 0.089, "structure_from_learned_potential": {"lattice_angstrom": [[9.228, 5.328, 0.0], [-9.228, 5.328, 0.0], [0.0, 0.0, 44.407]], "sites_fractional": [["Si", 0.0025, 0.5035, 0.6179], ["Si", 0.1674, 0.8383, 0.6163], ["Si", 0.0029, 0.0088, 0.6184], ["Si", 0.1751, 0.3411, 0.6185], ["Si", 0.3379, 0.6784, 0.618], ["Si", 0.3353, 0.1751, 0.6197], ["Si", 0.5109, 0.5127, 0.6167], ["Si", 0.6717, 0.8424, 0.6156], ["Si", 0.51, 0.0092, 0.6174], ["Si", 0.6744, 0.3381, 0.618], ["Si", 0.8391, 0.6781, 0.6152], ["Si", 0.8343, 0.1709, 0.6166], ["C", 0.1689, 0.6709, 0.6033], ["C", 0.3383, 0.0077, 0.6051], ["C", 0.1701, 0.1726, 0.6038], ["C", 0.3396, 0.5096, 0.6046], ["C", 0.5034, 0.8393, 0.6023], ["C", 0.5041, 0.3394, 0.6048], ["C", 0.6723, 0.6761, 0.6016], ["C", 0.8384, 0.0066, 0.6024], ["C", 0.6708, 0.1728, 0.6018], ["C", 0.8379, 0.5079, 0.6032], ["C", 0.0044, 0.8434, 0.6026], ["C", 0.0052, 0.3373, 0.6042], ["Si", 0.1669, 0.6671, 0.5606], ["Si", 0.3345, 0.002, 0.5613], ["Si", 0.1669, 0.1674, 0.561], ["Si", 0.3342, 0.5018, 0.561], ["Si", 0.5002, 0.834, 0.5602], ["Si", 0.5004, 0.3338, 0.5612], ["Si", 0.6673, 0.6681, 0.5597], ["Si", 0.8345, 0.0012, 0.5602], ["Si", 0.6671, 0.1674, 0.5601], ["Si", 0.834, 0.501, 0.5606], ["Si", 0.0006, 0.8354, 0.5602], ["Si", 0.0009, 0.3337, 0.561], ["C", 0.1667, 0.5, 0.5464], ["C", 0.3333, 0.8333, 0.5464], ["C", 0.1667, 1.0, 0.5464], ["C", 0.3333, 0.3333, 0.5464], ["C", 0.5, 0.6667, 0.5464], ["C", 0.5, 0.1667, 0.5464], ["C", 0.6667, 0.5, 0.5464], ["C", 0.8333, 0.8333, 0.5464], ["C", 0.6667, 1.0, 0.5464], ["C", 0.8333, 0.3333, 0.5464], ["C", 0.0, 0.6667, 0.5464], ["C", 0.0, 0.1667, 0.5464], ["Si", 0.1667, 0.5, 0.5037], ["Si", 0.3333, 0.8333, 0.5037], ["Si", 0.1667, 1.0, 0.5037], ["Si", 0.3333, 0.3333, 0.5037], ["Si", 0.5, 0.6667, 0.5037], ["Si", 0.5, 0.1667, 0.5037], ["Si", 0.6667, 0.5, 0.5037], ["Si", 0.8333, 0.8333, 0.5037], ["Si", 0.6667, 1.0, 0.5037], ["Si", 0.8333, 0.3333, 0.5037], ["Si", 0.0, 0.6667, 0.5037], ["Si", 0.0, 0.1667, 0.5037], ["C", 0.1667, 0.6667, 0.4895], ["C", 0.3333, 0.0, 0.4895], ["C", 0.1667, 0.1667, 0.4895], ["C", 0.3333, 0.5, 0.4895], ["C", 0.5, 0.8333, 0.4895], ["C", 0.5, 0.3333, 0.4895], ["C", 0.6667, 0.6667, 0.4895], ["C", 0.8333, 0.0, 0.4895], ["C", 0.6667, 0.1667, 0.4895], ["C", 0.8333, 0.5, 0.4895], ["C", 0.0, 0.8333, 0.4895], ["C", 0.0, 0.3333, 0.4895], ["Si", 0.1667, 0.6667, 0.447], ["Si", 0.3333, 0.0, 0.447], ["Si", 0.1667, 0.1667, 0.447], ["Si", 0.3333, 0.5, 0.447], ["Si", 0.5, 0.8333, 0.447], ["Si", 0.5, 0.3333, 0.447], ["Si", 0.6667, 0.6667, 0.447], ["Si", 0.8333, 0.0, 0.447], ["Si", 0.6667, 0.1667, 0.447], ["Si", 0.8333, 0.5, 0.447], ["Si", 0.0, 0.8333, 0.447], ["Si", 0.0, 0.3333, 0.447], ["C", 1.0, 0.5, 0.433], ["C", 0.1667, 0.8333, 0.433], ["C", 0.0, 0.0, 0.433], ["C", 0.1667, 0.3333, 0.433], ["C", 0.3333, 0.6667, 0.433], ["C", 0.3333, 0.1667, 0.433], ["C", 0.5, 0.5, 0.433], ["C", 0.6667, 0.8333, 0.433], ["C", 0.5, 1.0, 0.433], ["C", 0.6667, 0.3333, 0.433], ["C", 0.8333, 0.6667, 0.433], ["C", 0.8333, 0.1667, 0.433], ["Si", 1.0, 0.5, 0.3903], ["Si", 0.1667, 0.8333, 0.3903], ["Si", 0.0, 0.0, 0.3903], ["Si", 0.1667, 0.3333, 0.3903], ["Si", 0.3333, 0.6667, 0.3903], ["Si", 0.3333, 0.1667, 0.3903], ["Si", 0.5, 0.5, 0.3903], ["Si", 0.6667, 0.8333, 0.3903], ["Si", 0.5, 1.0, 0.3903], ["Si", 0.6667, 0.3333, 0.3903], ["Si", 0.8333, 0.6667, 0.3903], ["Si", 0.8333, 0.1667, 0.3903], ["C", 0.1667, 0.6667, 0.3761], ["C", 0.3333, 0.0, 0.3761], ["C", 0.1667, 0.1667, 0.3761], ["C", 0.3333, 0.5, 0.3761], ["C", 0.5, 0.8333, 0.3761], ["C", 0.5, 0.3333, 0.3761], ["C", 0.6667, 0.6667, 0.3761], ["C", 0.8333, 0.0, 0.3761], ["C", 0.6667, 0.1667, 0.3761], ["C", 0.8333, 0.5, 0.3761], ["C", 0.0, 0.8333, 0.3761], ["C", 0.0, 0.3333, 0.3761], ["H", 0.1667, 0.6667, 0.352], ["H", 0.3333, 0.0, 0.352], ["H", 0.1667, 0.1667, 0.352], ["H", 0.3333, 0.5, 0.352], ["H", 0.5, 0.8333, 0.352], ["H", 0.5, 0.3333, 0.352], ["H", 0.6667, 0.6667, 0.352], ["H", 0.8333, 0.0, 0.352], ["H", 0.6667, 0.1667, 0.352], ["H", 0.8333, 0.5, 0.352], ["H", 0.0, 0.8333, 0.352], ["H", 0.0, 0.3333, 0.352], ["Si", 0.002, 0.5025, 0.9982], ["Si", 0.1621, 0.8353, 0.0001], ["Si", 0.997, 0.998, 0.0027], ["Si", 0.1647, 0.3289, 0.9999], ["Si", 0.3263, 0.6666, 0.9985], ["Si", 0.3315, 0.17, 0.9997], ["Si", 0.4969, 0.5019, 0.9999], ["Si", 0.6611, 0.8284, 0.0019], ["Si", 0.5036, 0.9999, 0.9983], ["Si", 0.6619, 0.3331, 0.9984], ["Si", 0.8324, 0.6669, 0.0018], ["Si", 0.8298, 0.162, 0.9999], ["C", 0.1641, 0.6684, 0.0135], ["C", 0.3347, 0.0012, 0.012], ["C", 0.1645, 0.1655, 0.0151], ["C", 0.3294, 0.5001, 0.0135], ["C", 0.4942, 0.8309, 0.0145], ["C", 0.4986, 0.3363, 0.014], ["C", 0.6638, 0.6638, 0.0148], ["C", 0.8292, 0.9973, 0.0151], ["C", 0.6658, 0.168, 0.0134], ["C", 0.8326, 0.4978, 0.0127], ["C", 0.9984, 0.8326, 0.0165], ["C", 0.9979, 0.3323, 0.0124], ["Si", 0.1665, 0.6671, 0.0564], ["Si", 0.334, 0.0002, 0.0559], ["Si", 0.1667, 0.1668, 0.0571], ["Si", 0.3328, 0.5002, 0.0564], ["Si", 0.4983, 0.8329, 0.0566], ["Si", 0.5, 0.3342, 0.0565], ["Si", 0.6659, 0.6659, 0.0571], ["Si", 0.8323, 0.9995, 0.0572], ["Si", 0.6663, 0.1669, 0.0562], ["Si", 0.8334, 0.4991, 0.0561], ["Si", 1.0, 0.8331, 0.0578], ["Si", 0.9994, 0.3332, 0.056], ["C", 0.1667, 0.5, 0.0708], ["C", 0.3333, 0.8333, 0.0708], ["C", 0.1667, 1.0, 0.0708], ["C", 0.3333, 0.3333, 0.0708], ["C", 0.5, 0.6667, 0.0708], ["C", 0.5, 0.1667, 0.0708], ["C", 0.6667, 0.5, 0.0708], ["C", 0.8333, 0.8333, 0.0708], ["C", 0.6667, 1.0, 0.0708], ["C", 0.8333, 0.3333, 0.0708], ["C", 0.0, 0.6667, 0.0708], ["C", 0.0, 0.1667, 0.0708], ["Si", 0.1667, 0.5, 0.1134], ["Si", 0.3333, 0.8333, 0.1134], ["Si", 0.1667, 1.0, 0.1134], ["Si", 0.3333, 0.3333, 0.1134], ["Si", 0.5, 0.6667, 0.1134], ["Si", 0.5, 0.1667, 0.1134], ["Si", 0.6667, 0.5, 0.1134], ["Si", 0.8333, 0.8333, 0.1134], ["Si", 0.6667, 1.0, 0.1134], ["Si", 0.8333, 0.3333, 0.1134], ["Si", 0.0, 0.6667, 0.1134], ["Si", 0.0, 0.1667, 0.1134], ["C", 0.1667, 0.6667, 0.1276], ["C", 0.3333, 0.0, 0.1276], ["C", 0.1667, 0.1667, 0.1276], ["C", 0.3333, 0.5, 0.1276], ["C", 0.5, 0.8333, 0.1276], ["C", 0.5, 0.3333, 0.1276], ["C", 0.6667, 0.6667, 0.1276], ["C", 0.8333, 0.0, 0.1276], ["C", 0.6667, 0.1667, 0.1276], ["C", 0.8333, 0.5, 0.1276], ["C", 0.0, 0.8333, 0.1276], ["C", 0.0, 0.3333, 0.1276], ["Si", 0.1667, 0.6667, 0.1701], ["Si", 0.3333, 0.0, 0.1701], ["Si", 0.1667, 0.1667, 0.1701], ["Si", 0.3333, 0.5, 0.1701], ["Si", 0.5, 0.8333, 0.1701], ["Si", 0.5, 0.3333, 0.1701], ["Si", 0.6667, 0.6667, 0.1701], ["Si", 0.8333, 0.0, 0.1701], ["Si", 0.6667, 0.1667, 0.1701], ["Si", 0.8333, 0.5, 0.1701], ["Si", 0.0, 0.8333, 0.1701], ["Si", 0.0, 0.3333, 0.1701], ["C", 1.0, 0.5, 0.1842], ["C", 0.1667, 0.8333, 0.1842], ["C", 0.0, 0.0, 0.1842], ["C", 0.1667, 0.3333, 0.1842], ["C", 0.3333, 0.6667, 0.1842], ["C", 0.3333, 0.1667, 0.1842], ["C", 0.5, 0.5, 0.1842], ["C", 0.6667, 0.8333, 0.1842], ["C", 0.5, 1.0, 0.1842], ["C", 0.6667, 0.3333, 0.1842], ["C", 0.8333, 0.6667, 0.1842], ["C", 0.8333, 0.1667, 0.1842], ["Si", 1.0, 0.5, 0.2268], ["Si", 0.1667, 0.8333, 0.2268], ["Si", 0.0, 0.0, 0.2268], ["Si", 0.1667, 0.3333, 0.2268], ["Si", 0.3333, 0.6667, 0.2268], ["Si", 0.3333, 0.1667, 0.2268], ["Si", 0.5, 0.5, 0.2268], ["Si", 0.6667, 0.8333, 0.2268], ["Si", 0.5, 1.0, 0.2268], ["Si", 0.6667, 0.3333, 0.2268], ["Si", 0.8333, 0.6667, 0.2268], ["Si", 0.8333, 0.1667, 0.2268], ["C", 0.1667, 0.6667, 0.241], ["C", 0.3333, 0.0, 0.241], ["C", 0.1667, 0.1667, 0.241], ["C", 0.3333, 0.5, 0.241], ["C", 0.5, 0.8333, 0.241], ["C", 0.5, 0.3333, 0.241], ["C", 0.6667, 0.6667, 0.241], ["C", 0.8333, 0.0, 0.241], ["C", 0.6667, 0.1667, 0.241], ["C", 0.8333, 0.5, 0.241], ["C", 0.0, 0.8333, 0.241], ["C", 0.0, 0.3333, 0.241], ["H", 0.1667, 0.6667, 0.2651], ["H", 0.3333, 0.0, 0.2651], ["H", 0.1667, 0.1667, 0.2651], ["H", 0.3333, 0.5, 0.2651], ["H", 0.5, 0.8333, 0.2651], ["H", 0.5, 0.3333, 0.2651], ["H", 0.6667, 0.6667, 0.2651], ["H", 0.8333, 0.0, 0.2651], ["H", 0.6667, 0.1667, 0.2651], ["H", 0.8333, 0.5, 0.2651], ["H", 0.0, 0.8333, 0.2651], ["H", 0.0, 0.3333, 0.2651], ["O", 0.0859, 0.5956, 0.846], ["O", 0.1578, 0.4542, 0.9166], ["O", 0.2006, 0.3476, 0.6554], ["Si", 0.1564, 0.3097, 0.9275], ["O", 0.4034, 0.3868, 0.7005], ["O", 0.9664, 0.7309, 0.8679], ["O", 0.6425, 0.3318, 0.962], ["Si", 0.4125, 0.8518, 0.6751], ["N", 0.9576, 0.8768, 0.711], ["O", 0.1736, 0.9963, 0.8828], ["O", 0.4234, 0.1044, 0.9135], ["O", 0.404, 0.4946, 0.859], ["Si", 0.6231, 0.2482, 0.8101], ["O", 0.6697, 0.3655, 0.8375], ["O", 0.133, 0.8334, 0.9633], ["O", 0.9926, 0.6076, 0.7066], ["O", 0.3214, 0.1872, 0.657], ["N", 0.1348, 0.1848, 0.7056], ["O", 0.7556, 0.8775, 0.7509], ["Si", 0.3703, 0.1773, 0.7719], ["O", 0.9936, 0.9804, 0.9662], ["Si", 0.4793, 0.0479, 0.8857], ["Si", 0.9817, 0.139, 0.8779], ["O", 0.5426, 0.8806, 0.6997], ["O", 0.2169, 0.4162, 0.751], ["Si", 0.8312, 0.6638, 0.788], ["Hf", 0.8484, 0.4165, 0.6869], ["O", 0.4564, 0.8889, 0.8926], ["O", 0.374, 0.0459, 0.7532], ["Hf", 0.5352, 0.6363, 0.8302], ["Si", 0.8013, 0.0417, 0.7384], ["O", 0.6175, 0.2831, 0.7219], ["Si", 0.3064, 0.3357, 0.8719], ["O", 0.4942, 0.5242, 0.9619], ["Si", 0.1423, 0.2406, 0.7434], ["O", 0.6629, 0.6917, 0.7047], ["Si", 0.6915, 0.9986, 0.672], ["O", 0.6056, 0.8023, 0.8587], ["Si", 0.9856, 0.835, 0.9524], ["O", 0.1127, 0.6576, 0.908], ["O", 0.7238, 0.5137, 0.6921], ["O", 0.3399, 0.7034, 0.6554], ["Si", 0.8416, 0.1848, 0.8279], ["O", 0.5365, 0.001, 0.9616], ["Si", 0.0194, 0.5248, 0.8131], ["O", 0.3999, 0.5875, 0.7968], ["Si", 0.0111, 0.6091, 0.8771], ["O", 0.9496, 0.8307, 0.7829], ["O", 0.8473, 0.6874, 0.9653], ["Si", 0.1585, 0.5841, 0.936], ["O", 0.8955, 0.084, 0.8125], ["O", 0.8647, 0.4554, 0.8822], ["O", 0.6412, 0.1857, 0.8807], ["Hf", 0.0317, 0.0296, 0.7958], ["O", 0.7019, 0.6388, 0.8103], ["O", 0.1511, 0.8328, 0.6525], ["O", 0.0034, 0.017, 0.6559], ["Si", 0.2721, 0.0646, 0.8527], ["Si", 0.0038, 0.8812, 0.884], ["Hf", 0.5702, 0.4408, 0.7265], ["O", 0.8155, 0.1289, 0.9632], ["O", 0.1632, 0.3139, 0.9634], ["Si", 0.4896, 0.6693, 0.948], ["O", 0.9967, 0.4907, 0.6542], ["O", 0.3065, 0.8642, 0.7014], ["O", 0.0281, 0.5192, 0.9613], ["O", 0.9664, 0.1438, 0.7534], ["Si", 0.7183, 0.2514, 0.7452], ["N", 0.8226, 0.0358, 0.7004], ["Si", 0.9783, 0.032, 0.692], ["O", 0.5437, 0.5442, 0.6532], ["Si", 0.2693, 0.2792, 0.679], ["O", 0.3584, 0.7184, 0.7528], ["O", 0.6811, 0.8568, 0.6528], ["O", 0.6997, 0.9673, 0.9132], ["O", 0.7074, 0.3172, 0.7779], ["O", 0.3666, 0.2379, 0.858], ["Hf", 0.4855, 0.2905, 0.932], ["O", 0.9539, 0.8356, 0.9179], ["O", 0.9143, 0.5812, 0.7992], ["O", 0.1464, 0.5665, 0.7891], ["Hf", 0.0897, 0.7993, 0.6942], ["O", 0.8664, 0.1765, 0.8638], ["Si", 0.6901, 0.6238, 0.6731], ["O", 0.761, 0.6313, 0.7516], ["O", 0.8155, 0.1511, 0.6532], ["O", 0.0165, 0.1694, 0.9137], ["O", 0.9277, 0.969, 0.8707], ["O", 0.3893, 0.0126, 0.8541], ["Si", 0.6758, 0.9856, 0.9488], ["O", 0.6737, 0.1325, 0.8199], ["O", 0.8353, 0.7011, 0.6523], ["N", 0.531, 0.0015, 0.6557], ["Si", 0.573, 0.8348, 0.8924], ["O", 0.5087, 0.6842, 0.9119], ["N", 0.6397, 0.8198, 0.9634], ["Si", 0.6934, 0.3558, 0.8741], ["O", 0.4692, 0.3474, 0.7629], ["O", 0.1368, 0.2564, 0.8622], ["Hf", 0.4499, 0.9195, 0.7392], ["O", 0.4499, 0.1751, 0.8037], ["O", 0.3337, 0.1899, 0.964], ["Si", 0.2794, 0.5667, 0.7717], ["O", 0.6044, 0.4052, 0.8958], ["N", 0.323, 0.6583, 0.9583], ["O", 0.3053, 0.3249, 0.9102], ["N", 0.6662, 0.0721, 0.749], ["O", 0.6948, 0.3331, 0.6535], ["N", 0.2026, 0.1603, 0.7688], ["Si", 0.7969, 0.7786, 0.7298], ["O", 0.8678, 0.3257, 0.726], ["O", 0.935, 0.3512, 0.8167], ["O", 0.1616, 0.0184, 0.8251]]}, "structure_after_r2scan": {"lattice_angstrom": [[9.228, 5.328, 0.0], [-9.228, 5.328, 0.0], [0.0, 0.0, 44.407]], "sites_fractional": [["Si", 0.0009, 0.4997, 0.6177], ["Si", 0.166, 0.8344, 0.6164], ["Si", 0.0015, 0.0044, 0.618], ["Si", 0.174, 0.3374, 0.6185], ["Si", 0.3365, 0.6741, 0.6175], ["Si", 0.3339, 0.1712, 0.6193], ["Si", 0.5092, 0.5082, 0.6165], ["Si", 0.6704, 0.838, 0.6152], ["Si", 0.5082, 0.0048, 0.6175], ["Si", 0.6722, 0.3339, 0.6176], ["Si", 0.837, 0.6733, 0.6151], ["Si", 0.8328, 0.167, 0.6167], ["C", 0.1676, 0.6677, 0.6032], ["C", 0.3369, 0.0042, 0.6051], ["C", 0.1687, 0.1693, 0.6037], ["C", 0.3383, 0.506, 0.6045], ["C", 0.5022, 0.8359, 0.6022], ["C", 0.5026, 0.3358, 0.6045], ["C", 0.6709, 0.6722, 0.6015], ["C", 0.8373, 0.0035, 0.6024], ["C", 0.6695, 0.1691, 0.6019], ["C", 0.8363, 0.5044, 0.6031], ["C", 0.0029, 0.8394, 0.6027], ["C", 0.0041, 0.3339, 0.6043], ["Si", 0.1666, 0.6664, 0.5606], ["Si", 0.3343, 0.0012, 0.5613], ["Si", 0.1666, 0.1668, 0.5609], ["Si", 0.3341, 0.5012, 0.561], ["Si", 0.5001, 0.8335, 0.5602], ["Si", 0.5002, 0.3332, 0.5611], ["Si", 0.6671, 0.6675, 0.5597], ["Si", 0.8344, 0.0008, 0.5602], ["Si", 0.6668, 0.1667, 0.5602], ["Si", 0.8338, 0.5005, 0.5606], ["Si", 0.0003, 0.8346, 0.5603], ["Si", 0.0007, 0.3329, 0.5611], ["C", 0.1667, 0.5, 0.5464], ["C", 0.3333, 0.8333, 0.5464], ["C", 0.1667, 1.0, 0.5464], ["C", 0.3333, 0.3333, 0.5464], ["C", 0.5, 0.6667, 0.5464], ["C", 0.5, 0.1667, 0.5464], ["C", 0.6667, 0.5, 0.5464], ["C", 0.8333, 0.8333, 0.5464], ["C", 0.6667, 1.0, 0.5464], ["C", 0.8333, 0.3333, 0.5464], ["C", 0.0, 0.6667, 0.5464], ["C", 0.0, 0.1667, 0.5464], ["Si", 0.1667, 0.5, 0.5037], ["Si", 0.3333, 0.8333, 0.5037], ["Si", 0.1667, 1.0, 0.5037], ["Si", 0.3333, 0.3333, 0.5037], ["Si", 0.5, 0.6667, 0.5037], ["Si", 0.5, 0.1667, 0.5037], ["Si", 0.6667, 0.5, 0.5037], ["Si", 0.8333, 0.8333, 0.5037], ["Si", 0.6667, 1.0, 0.5037], ["Si", 0.8333, 0.3333, 0.5037], ["Si", 0.0, 0.6667, 0.5037], ["Si", 0.0, 0.1667, 0.5037], ["C", 0.1667, 0.6667, 0.4895], ["C", 0.3333, 0.0, 0.4895], ["C", 0.1667, 0.1667, 0.4895], ["C", 0.3333, 0.5, 0.4895], ["C", 0.5, 0.8333, 0.4895], ["C", 0.5, 0.3333, 0.4895], ["C", 0.6667, 0.6667, 0.4895], ["C", 0.8333, 0.0, 0.4895], ["C", 0.6667, 0.1667, 0.4895], ["C", 0.8333, 0.5, 0.4895], ["C", 0.0, 0.8333, 0.4895], ["C", 0.0, 0.3333, 0.4895], ["Si", 0.1667, 0.6667, 0.447], ["Si", 0.3333, 0.0, 0.447], ["Si", 0.1667, 0.1667, 0.447], ["Si", 0.3333, 0.5, 0.447], ["Si", 0.5, 0.8333, 0.447], ["Si", 0.5, 0.3333, 0.447], ["Si", 0.6667, 0.6667, 0.447], ["Si", 0.8333, 0.0, 0.447], ["Si", 0.6667, 0.1667, 0.447], ["Si", 0.8333, 0.5, 0.447], ["Si", 0.0, 0.8333, 0.447], ["Si", 0.0, 0.3333, 0.447], ["C", 1.0, 0.5, 0.433], ["C", 0.1667, 0.8333, 0.433], ["C", 0.0, 0.0, 0.433], ["C", 0.1667, 0.3333, 0.433], ["C", 0.3333, 0.6667, 0.433], ["C", 0.3333, 0.1667, 0.433], ["C", 0.5, 0.5, 0.433], ["C", 0.6667, 0.8333, 0.433], ["C", 0.5, 1.0, 0.433], ["C", 0.6667, 0.3333, 0.433], ["C", 0.8333, 0.6667, 0.433], ["C", 0.8333, 0.1667, 0.433], ["Si", 1.0, 0.5, 0.3903], ["Si", 0.1667, 0.8333, 0.3903], ["Si", 0.0, 0.0, 0.3903], ["Si", 0.1667, 0.3333, 0.3903], ["Si", 0.3333, 0.6667, 0.3903], ["Si", 0.3333, 0.1667, 0.3903], ["Si", 0.5, 0.5, 0.3903], ["Si", 0.6667, 0.8333, 0.3903], ["Si", 0.5, 1.0, 0.3903], ["Si", 0.6667, 0.3333, 0.3903], ["Si", 0.8333, 0.6667, 0.3903], ["Si", 0.8333, 0.1667, 0.3903], ["C", 0.1667, 0.6667, 0.3761], ["C", 0.3333, 0.0, 0.3761], ["C", 0.1667, 0.1667, 0.3761], ["C", 0.3333, 0.5, 0.3761], ["C", 0.5, 0.8333, 0.3761], ["C", 0.5, 0.3333, 0.3761], ["C", 0.6667, 0.6667, 0.3761], ["C", 0.8333, 0.0, 0.3761], ["C", 0.6667, 0.1667, 0.3761], ["C", 0.8333, 0.5, 0.3761], ["C", 0.0, 0.8333, 0.3761], ["C", 0.0, 0.3333, 0.3761], ["H", 0.1667, 0.6667, 0.352], ["H", 0.3333, 0.0, 0.352], ["H", 0.1667, 0.1667, 0.352], ["H", 0.3333, 0.5, 0.352], ["H", 0.5, 0.8333, 0.352], ["H", 0.5, 0.3333, 0.352], ["H", 0.6667, 0.6667, 0.352], ["H", 0.8333, 0.0, 0.352], ["H", 0.6667, 0.1667, 0.352], ["H", 0.8333, 0.5, 0.352], ["H", 0.0, 0.8333, 0.352], ["H", 0.0, 0.3333, 0.352], ["Si", 0.0009, 0.4993, 0.9981], ["Si", 0.1611, 0.832, 0.0002], ["Si", 0.9961, 0.9952, 0.0023], ["Si", 0.1629, 0.3253, 0.9999], ["Si", 0.3253, 0.6633, 0.9985], ["Si", 0.3299, 0.1665, 0.9996], ["Si", 0.4957, 0.4987, 0.0001], ["Si", 0.6603, 0.8258, 0.0018], ["Si", 0.5023, 0.9969, 0.9984], ["Si", 0.6605, 0.3298, 0.9983], ["Si", 0.8308, 0.6638, 0.0018], ["Si", 0.8283, 0.1591, 0.9997], ["C", 0.1632, 0.6657, 0.0134], ["C", 0.3334, 0.9983, 0.0119], ["C", 0.1632, 0.1625, 0.015], ["C", 0.3279, 0.4969, 0.0133], ["C", 0.4934, 0.8284, 0.0144], ["C", 0.4972, 0.3332, 0.0139], ["C", 0.6629, 0.6613, 0.0148], ["C", 0.8288, 0.9951, 0.0149], ["C", 0.6647, 0.1655, 0.0134], ["C", 0.8315, 0.4952, 0.0125], ["C", 0.9973, 0.8301, 0.0164], ["C", 0.9966, 0.3295, 0.0122], ["Si", 0.1664, 0.6667, 0.0563], ["Si", 0.3338, 0.9996, 0.0558], ["Si", 0.1663, 0.1661, 0.057], ["Si", 0.3324, 0.4995, 0.0563], ["Si", 0.498, 0.8323, 0.0566], ["Si", 0.4997, 0.3337, 0.0564], ["Si", 0.6658, 0.6655, 0.0571], ["Si", 0.8323, 0.9991, 0.057], ["Si", 0.6662, 0.1665, 0.0561], ["Si", 0.8332, 0.4986, 0.056], ["Si", 0.9998, 0.8328, 0.0576], ["Si", 0.999, 0.3325, 0.056], ["C", 0.1667, 0.5, 0.0708], ["C", 0.3333, 0.8333, 0.0708], ["C", 0.1667, 1.0, 0.0708], ["C", 0.3333, 0.3333, 0.0708], ["C", 0.5, 0.6667, 0.0708], ["C", 0.5, 0.1667, 0.0708], ["C", 0.6667, 0.5, 0.0708], ["C", 0.8333, 0.8333, 0.0708], ["C", 0.6667, 1.0, 0.0708], ["C", 0.8333, 0.3333, 0.0708], ["C", 0.0, 0.6667, 0.0708], ["C", 0.0, 0.1667, 0.0708], ["Si", 0.1667, 0.5, 0.1134], ["Si", 0.3333, 0.8333, 0.1134], ["Si", 0.1667, 1.0, 0.1134], ["Si", 0.3333, 0.3333, 0.1134], ["Si", 0.5, 0.6667, 0.1134], ["Si", 0.5, 0.1667, 0.1134], ["Si", 0.6667, 0.5, 0.1134], ["Si", 0.8333, 0.8333, 0.1134], ["Si", 0.6667, 1.0, 0.1134], ["Si", 0.8333, 0.3333, 0.1134], ["Si", 0.0, 0.6667, 0.1134], ["Si", 0.0, 0.1667, 0.1134], ["C", 0.1667, 0.6667, 0.1276], ["C", 0.3333, 0.0, 0.1276], ["C", 0.1667, 0.1667, 0.1276], ["C", 0.3333, 0.5, 0.1276], ["C", 0.5, 0.8333, 0.1276], ["C", 0.5, 0.3333, 0.1276], ["C", 0.6667, 0.6667, 0.1276], ["C", 0.8333, 0.0, 0.1276], ["C", 0.6667, 0.1667, 0.1276], ["C", 0.8333, 0.5, 0.1276], ["C", 0.0, 0.8333, 0.1276], ["C", 0.0, 0.3333, 0.1276], ["Si", 0.1667, 0.6667, 0.1701], ["Si", 0.3333, 0.0, 0.1701], ["Si", 0.1667, 0.1667, 0.1701], ["Si", 0.3333, 0.5, 0.1701], ["Si", 0.5, 0.8333, 0.1701], ["Si", 0.5, 0.3333, 0.1701], ["Si", 0.6667, 0.6667, 0.1701], ["Si", 0.8333, 0.0, 0.1701], ["Si", 0.6667, 0.1667, 0.1701], ["Si", 0.8333, 0.5, 0.1701], ["Si", 0.0, 0.8333, 0.1701], ["Si", 0.0, 0.3333, 0.1701], ["C", 1.0, 0.5, 0.1842], ["C", 0.1667, 0.8333, 0.1842], ["C", 0.0, 0.0, 0.1842], ["C", 0.1667, 0.3333, 0.1842], ["C", 0.3333, 0.6667, 0.1842], ["C", 0.3333, 0.1667, 0.1842], ["C", 0.5, 0.5, 0.1842], ["C", 0.6667, 0.8333, 0.1842], ["C", 0.5, 1.0, 0.1842], ["C", 0.6667, 0.3333, 0.1842], ["C", 0.8333, 0.6667, 0.1842], ["C", 0.8333, 0.1667, 0.1842], ["Si", 1.0, 0.5, 0.2268], ["Si", 0.1667, 0.8333, 0.2268], ["Si", 0.0, 0.0, 0.2268], ["Si", 0.1667, 0.3333, 0.2268], ["Si", 0.3333, 0.6667, 0.2268], ["Si", 0.3333, 0.1667, 0.2268], ["Si", 0.5, 0.5, 0.2268], ["Si", 0.6667, 0.8333, 0.2268], ["Si", 0.5, 1.0, 0.2268], ["Si", 0.6667, 0.3333, 0.2268], ["Si", 0.8333, 0.6667, 0.2268], ["Si", 0.8333, 0.1667, 0.2268], ["C", 0.1667, 0.6667, 0.241], ["C", 0.3333, 0.0, 0.241], ["C", 0.1667, 0.1667, 0.241], ["C", 0.3333, 0.5, 0.241], ["C", 0.5, 0.8333, 0.241], ["C", 0.5, 0.3333, 0.241], ["C", 0.6667, 0.6667, 0.241], ["C", 0.8333, 0.0, 0.241], ["C", 0.6667, 0.1667, 0.241], ["C", 0.8333, 0.5, 0.241], ["C", 0.0, 0.8333, 0.241], ["C", 0.0, 0.3333, 0.241], ["H", 0.1667, 0.6667, 0.2651], ["H", 0.3333, 0.0, 0.2651], ["H", 0.1667, 0.1667, 0.2651], ["H", 0.3333, 0.5, 0.2651], ["H", 0.5, 0.8333, 0.2651], ["H", 0.5, 0.3333, 0.2651], ["H", 0.6667, 0.6667, 0.2651], ["H", 0.8333, 0.0, 0.2651], ["H", 0.6667, 0.1667, 0.2651], ["H", 0.8333, 0.5, 0.2651], ["H", 0.0, 0.8333, 0.2651], ["H", 0.0, 0.3333, 0.2651], ["O", 0.0811, 0.5792, 0.8456], ["O", 0.1576, 0.4458, 0.9167], ["O", 0.2005, 0.342, 0.6553], ["Si", 0.1539, 0.3003, 0.9276], ["O", 0.401, 0.3764, 0.7005], ["O", 0.9665, 0.7203, 0.8673], ["O", 0.6405, 0.3258, 0.9618], ["Si", 0.411, 0.8426, 0.675], ["N", 0.9548, 0.8647, 0.7109], ["O", 0.1724, 0.9868, 0.8823], ["O", 0.4205, 0.0943, 0.9136], ["O", 0.4021, 0.483, 0.8592], ["Si", 0.6184, 0.2307, 0.8097], ["O", 0.6658, 0.3483, 0.8371], ["O", 0.1321, 0.8278, 0.9633], ["O", 0.9878, 0.5967, 0.7061], ["O", 0.3199, 0.1807, 0.6565], ["N", 0.1328, 0.1728, 0.7051], ["O", 0.7518, 0.8625, 0.7508], ["Si", 0.3671, 0.1604, 0.7714], ["O", 0.9933, 0.9754, 0.9657], ["Si", 0.4751, 0.0367, 0.8859], ["Si", 0.9791, 0.1271, 0.8779], ["O", 0.5409, 0.869, 0.6995], ["O", 0.214, 0.3999, 0.7513], ["Si", 0.8256, 0.6464, 0.7881], ["Hf", 0.8439, 0.4034, 0.6862], ["O", 0.4513, 0.8768, 0.8924], ["O", 0.3729, 0.03, 0.7527], ["Hf", 0.5317, 0.6242, 0.8303], ["Si", 0.7983, 0.0273, 0.7382], ["O", 0.6134, 0.2689, 0.7212], ["Si", 0.3032, 0.3233, 0.8719], ["O", 0.4936, 0.5203, 0.962], ["Si", 0.1403, 0.2249, 0.743], ["O", 0.6599, 0.6795, 0.7046], ["Si", 0.6897, 0.9892, 0.6718], ["O", 0.6022, 0.7921, 0.8585], ["Si", 0.9852, 0.8293, 0.9523], ["O", 0.1106, 0.646, 0.9074], ["O", 0.7209, 0.5018, 0.6921], ["O", 0.3383, 0.6961, 0.6549], ["Si", 0.8365, 0.1668, 0.8274], ["O", 0.5344, 0.9967, 0.9616], ["Si", 0.0138, 0.507, 0.8128], ["O", 0.3962, 0.5716, 0.7969], ["Si", 0.0083, 0.5963, 0.8767], ["O", 0.9457, 0.813, 0.7833], ["O", 0.8456, 0.6837, 0.9653], ["Si", 0.1577, 0.576, 0.936], ["O", 0.8894, 0.0656, 0.8119], ["O", 0.8607, 0.4436, 0.8817], ["O", 0.6381, 0.1723, 0.8806], ["Hf", 0.0268, 0.0134, 0.795], ["O", 0.696, 0.6219, 0.8105], ["O", 0.1508, 0.8265, 0.6527], ["O", 0.0013, 0.009, 0.6556], ["Si", 0.2695, 0.0533, 0.8519], ["Si", 0.0034, 0.8699, 0.8837], ["Hf", 0.567, 0.4272, 0.7264], ["O", 0.8125, 0.1243, 0.9629], ["O", 0.1597, 0.3064, 0.9633], ["Si", 0.4889, 0.6644, 0.948], ["O", 0.9927, 0.485, 0.6539], ["O", 0.304, 0.8498, 0.7015], ["O", 0.0274, 0.513, 0.9612], ["O", 0.964, 0.1276, 0.7531], ["Si", 0.714, 0.2365, 0.7445], ["N", 0.82, 0.0232, 0.7002], ["Si", 0.9759, 0.02, 0.6917], ["O", 0.5413, 0.5348, 0.6531], ["Si", 0.267, 0.2706, 0.6787], ["O", 0.3556, 0.7011, 0.7526], ["O", 0.6804, 0.85, 0.6523], ["O", 0.6954, 0.9609, 0.9129], ["O", 0.7014, 0.2999, 0.7775], ["O", 0.3631, 0.2267, 0.8573], ["Hf", 0.4833, 0.2812, 0.9321], ["O", 0.9557, 0.8253, 0.9176], ["O", 0.9072, 0.5617, 0.7989], ["O", 0.1414, 0.5494, 0.7888], ["Hf", 0.0882, 0.7878, 0.6941], ["O", 0.8617, 0.1605, 0.8633], ["Si", 0.6865, 0.6113, 0.6731], ["O", 0.7562, 0.6166, 0.7517], ["O", 0.8124, 0.1454, 0.6536], ["O", 0.014, 0.1605, 0.9136], ["O", 0.9256, 0.9569, 0.8708], ["O", 0.3867, 0.0017, 0.854], ["Si", 0.673, 0.9811, 0.9486], ["O", 0.6682, 0.1142, 0.8194], ["O", 0.8316, 0.6912, 0.6525], ["N", 0.5291, 0.9928, 0.6559], ["Si", 0.5705, 0.8263, 0.8922], ["O", 0.509, 0.6768, 0.9119], ["N", 0.6376, 0.8158, 0.9632], ["Si", 0.6895, 0.3421, 0.8738], ["O", 0.4662, 0.3304, 0.7624], ["O", 0.1337, 0.2453, 0.8621], ["Hf", 0.447, 0.9023, 0.739], ["O", 0.4449, 0.1578, 0.8034], ["O", 0.3312, 0.1838, 0.9637], ["Si", 0.2752, 0.55, 0.7717], ["O", 0.5998, 0.3917, 0.8951], ["N", 0.322, 0.6527, 0.958], ["O", 0.302, 0.3132, 0.9101], ["N", 0.6632, 0.0575, 0.7485], ["O", 0.6899, 0.3257, 0.6532], ["N", 0.199, 0.1416, 0.7679], ["Si", 0.7942, 0.7645, 0.7296], ["O", 0.8642, 0.3135, 0.7256], ["O", 0.9303, 0.3334, 0.8162], ["O", 0.1584, 0.006, 0.8244]]}, "definitions": "The barrier for holes is the channel's valence edge less the insulator's, and that for electrons is the insulator's conduction edge less the channel's. By our own rule, the glass's valence edge passes over one filled level for every 20 anions, which in oxides usually puts it 0.2 to 0.7 eV under the highest, and with nitrogen can put it further. Its conduction edge passes over up to as many empty levels that are spread over fewer than ten atoms.", "run_times": ["r²SCAN and HSE06 on the channel's crystal (8 atoms): 8 s on 16 vCPUs (Intel Xeon).", "melt, quench and vibrations of the glass with PET-MAD, 6 runs (116 atoms): 3,209 to 3,481 s each on 4 vCPUs (AMD EPYC).", "r²SCAN relaxation of the glass in the DFT code, 6 runs (116 atoms): 228 to 942 s each on 16 vCPUs (AMD EPYC, Intel Xeon).", "levels of the glass in the DFT code, once with HSE06 and twice with dielectric-dependent PBE0, 6 runs (116 atoms): 462 to 1,252 s each on 16 vCPUs (AMD EPYC, Intel Xeon).", "melt and quench of the insulator on the channel with PET-MAD, 10 runs (281 atoms): 629 to 1,725 s each on 16 vCPUs (AMD EPYC, Intel Xeon).", "r²SCAN relaxation of the stack in the DFT code, 10 runs (377 atoms): 152 to 531 s each on 16 vCPUs (AMD EPYC, Intel Xeon)."]}